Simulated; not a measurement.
{"formula": "InAl7N8", "space_group": "Cm", "property": "a dopant's or impurity's charge states, levels and formation energy", "of": {"defect": "Li on In's site"}, "series": ["Guests on In's site in InAl7N8 (Cm)", "Li on In's site in different crystals"], "results": {"r²SCAN": {"method": {"name": "r²SCAN supercell at one k-point, searched from several starting structures in PBEsol, corrected for its size, and set against HSE06's band edges, with the energies of the states that are stable or nearly so from a larger supercell of 128 atoms", "program": "VASP 6.6.1 for the supercells and the alignment of the band edges, and our DFT code for the host's permittivities, gap in HSE06 and competing phases, with our own scripts for the search, the relaxations and the size correction", "known_error": "As it's run here, against 16 measured levels of s and p elements on a site (12 in Si or Ge), this method was 0.09 eV off on average, or 7% of the gap (34% at worst), where guessing mid-gap is 31% off. That passed our mark. It gave no value for 2 more. The tests of the method as it's run here weren't blind: the calculation, and our rules for which values count, were refined after results on those cases had been seen, though nothing was fitted to them. Localised holes have come out as much as 0.8 eV too deep, which for Zn in Ga₂O₃ was 108% of the measured depth. Formation energies were checked only for 8 interstitial 3d metals in Si, and were 0.43 eV (16%) from measured ones on average, and mostly too low.", "formation_energies": "They are VASP's, all raised by 0.04 eV, which is our DFT code's difference from it on single points at a charge of −2, each with its own elements. That is because VASP's PAW files here are lighter."}, "values": {"host_band_gap_in_HSE06_eV": 4.53, "stable_charges": null, "transition_levels": [{"charges": "0/-1", "above_valence_band_eV": null, "below_conduction_band_eV": null}, {"charges": "-1/-2", "rests_on": "the carrier's orbital in the distorted cell without it, which avoids self-interaction", "above_valence_band_eV": 2.12, "below_conduction_band_eV": 2.41, "kind": "hole localised at the defect"}], "formation_energy_with_fermi_level_at_valence_band_top_eV": {"0": null, "-1": 4.43, "-2": 6.55}, "formation_energy_with_fermi_level_in_mid_gap_eV": 2.02, "growth_for_these_energies": {"chemical_potentials_from_elements_at_0_K_eV": {"Li": -0.88, "In": 0.0}, "in_equilibrium_with": ["the phases into which the crystal would decompose, in its place", "elemental In", "solid InN from the Materials Project", "solid LiInN (structure from our own calculations)"]}, "unpaired_electrons": {"-1": 1, "-2": 0}, "capture_of_a_carrier": {"charge_before": -1, "captures": "electron", "zero_phonon_line_eV": 2.41, "relaxation_energy_eV": 0.74, "mean_phonon_energy_meV": 74, "huang_rhys_factor": 9.9, "classical_barrier_to_nonradiative_capture_eV": 0.95, "emission_peak_if_radiative_eV": 1.67, "emission_width_at_300_K_eV": 0.58}}, "bader_charges": {"method": "Bader's partition of r²SCAN's density in our DFT code, on VASP's structures and spins, in units of e. They are usually much smaller than formal charges.", "by_the_cell's_charge": {"+3": {"guest": 0.87, "atom_that_it_replaces": 1.54, "nearest_neighbours": [{"element": "N", "count": 4, "mean_charge": -1.8, "in_the_perfect_crystal": -2.32}]}, "−2": {"guest": 0.87, "atom_that_it_replaces": 1.54, "nearest_neighbours": [{"element": "N", "count": 4, "mean_charge": -2.46, "in_the_perfect_crystal": -2.27}]}}}, "second_code": {"method": "Our DFT code repeated the stable states in r²SCAN as single points on VASP's structures and spins, with its own PAW files and its own energies of the elements. It then searched each for a lower electronic state, with the spin free and the atoms held. The structures, the band edges, any change in a larger supercell and any hydrogen-like estimate are taken from the first calculation, so those aren't checked. For a localised carrier only the closed shell at its structure was repeated, since its energy is taken from that.", "levels_above_valence_band": {"(−1/−2)": {"VASP_eV": 2.12, "dft_eV": 2.11, "difference_as_percent_of_the_gap": -0.2}}, "formation_energy_from_the_elements_in_mid_gap": {"VASP_eV": 1.1, "dft_eV": 1.14, "difference_as_percent": 4.1}, "search_by_charge": {"+3": "It found no state more than 0.05 eV lower.", "−2": "It found no state more than 0.05 eV lower."}}}, "HSE06": {"method": {"name": "HSE06 supercell at one k-point, with the atoms relaxed from where r²SCAN left them after a search in PBEsol, and also from where the other hybrid did, and from its own state with a further hole, and corrected for its size, with r²SCAN's changes of energy in a larger supercell of 128 atoms", "program": "Our DFT code, after the semilocal runs in VASP 6.6.1, with our own scripts for the search, the relaxations and the size correction", "known_error": "As it's run here, against 18 measured levels of s and p elements on a site (13 in Si or Ge), this method was 0.08 eV off on average, or 9% of the gap (36% at worst), and mostly too high, where guessing mid-gap is 32% off. That passed our mark. The tests of the method as it's run here weren't blind: the calculation, and our rules for which values count, were refined after results on those cases had been seen, though nothing was fitted to them. It usually binds a localised hole less deeply than the study in r²SCAN does."}, "values": {"host_band_gap_eV": 4.54, "stable_charges": [4, 1, 0, -1, -2], "further_charges_may_be_stable": true, "transition_levels": [{"charges": "+4/+1", "above_valence_band_eV": 0.07, "below_conduction_band_eV": 4.47}, {"charges": "+1/0", "above_valence_band_eV": 0.52, "below_conduction_band_eV": 4.02}, {"charges": "0/-1", "above_valence_band_eV": 1.12, "below_conduction_band_eV": 3.42}, {"charges": "-1/-2", "above_valence_band_eV": 1.78, "below_conduction_band_eV": 2.76}], "capture_of_a_carrier": {"charge_before": -1, "captures": "electron", "zero_phonon_line_eV": 2.76, "relaxation_energy_eV": 0.82, "mean_phonon_energy_meV": 73, "huang_rhys_factor": 11.2, "classical_barrier_to_nonradiative_capture_eV": 1.15, "emission_peak_if_radiative_eV": 1.94, "emission_width_at_300_K_eV": 0.61}}}, "DD-RSH-CAM": {"method": {"name": "DD-RSH-CAM supercell at one k-point, with the atoms relaxed from where r²SCAN left them after a search in PBEsol, and also from where the other hybrid did, and from its own state with a further hole, and corrected for its size, with r²SCAN's changes of energy in a larger supercell of 128 atoms", "program": "Our DFT code, after the semilocal runs in VASP 6.6.1, with our own scripts for the search, the relaxations and the size correction", "known_error": "As it's run here, against 16 measured levels of s and p elements on a site (13 in Si or Ge), this method was 0.10 eV off on average, or 10% of the gap (42% at worst), and mostly too high, where guessing mid-gap is 31% off. That passed our mark. It gave no value for 2 more. The tests of the method as it's run here weren't blind: the calculation, and our rules for which values count, were refined after results on those cases had been seen, though nothing was fitted to them. Localised holes have come out over 1 eV too deep, which for Li in MgO is over 150% of the measured depth."}, "values": {"host_band_gap_eV": 5.22, "stable_charges": [4, 1, 0, -1, -2], "further_charges_may_be_stable": true, "transition_levels": [{"charges": "+4/+1", "above_valence_band_eV": 0.54, "below_conduction_band_eV": 4.68}, {"charges": "+1/0", "above_valence_band_eV": 1.1, "below_conduction_band_eV": 4.12}, {"charges": "0/-1", "above_valence_band_eV": 1.77, "below_conduction_band_eV": 3.45}, {"charges": "-1/-2", "above_valence_band_eV": 2.43, "below_conduction_band_eV": 2.79}], "capture_of_a_carrier": {"charge_before": -1, "captures": "electron", "zero_phonon_line_eV": 2.79, "relaxation_energy_eV": 0.94, "mean_phonon_energy_meV": 74, "huang_rhys_factor": 12.8, "classical_barrier_to_nonradiative_capture_eV": 0.9, "emission_peak_if_radiative_eV": 1.84, "emission_width_at_300_K_eV": 0.66}}}}, "agreement": "The functionals HSE06 and DD-RSH-CAM agree that this defect can turn positive (a donor level) or negative (an acceptor level), and that it is stable at a charge of +4, +1, 0, −1 and −2. A level counts here however deep it is, and needn't dope the crystal. Further charges may be stable in each. The defect has no settled list of charges in r²SCAN. Of the levels that can be compared, (+1/0) differs most: HSE06 and DD-RSH-CAM put it 11% and 21% of the way up their gaps, and differ by 10% of the gap. Levels that aren't settled in r²SCAN are left out of this comparison, and may differ more. These results aren't independent: the hybrids start from r²SCAN's structures and spins, from each other's, or from their own with a further hole, and try no other charge, and r²SCAN takes HSE06's band edges. At a charge of +1 their spins differ, with a net moment of 1 μB in r²SCAN, 3 μB in HSE06 and 3 μB in DD-RSH-CAM.", "formation_energy_from_the_elements_in_mid_gap": {"about": "The guest comes from its element at 0 K, and any atom that it replaces returns to its own, so no compound limits their chemical potentials. The Fermi level is in the middle of HSE06's gap, and each method has its own lowest charge there. The elements have r²SCAN's structures and magnetic orders in each method, but for weak moments and moves worth under 0.05 eV, and any change that r²SCAN found in a larger supercell is added in each, unless the notes on HSE06 say otherwise. Unless it's noted otherwise, the r²SCAN and rev-vdW-DF2 values are VASP's, shifted by our DFT code's difference from it on single points in r²SCAN. The HSE06 value comes from the same code and supercells as its levels, with no dispersion forces. The rev-vdW-DF2 value comes from single points in VASP on r²SCAN's structures and spins, at each charge within 0.5 eV of the lowest in r²SCAN. HSE06's and rev-vdW-DF2's formation energies haven't been checked against measurements.", "r²SCAN": {"program": "VASP, shifted towards our DFT code", "charge": -2, "energy_eV": 1.14}, "HSE06": {"program": "our DFT code", "charge": -2, "energy_eV": 1.02, "by_charge_with_fermi_level_at_valence_band_top_eV": {"+4": 1.93, "+1": 2.14, "0": 2.66, "−1": 3.78, "−2": 5.56}}, "rev-vdW-DF2": {"program": "VASP, shifted towards our DFT code", "charge": -2, "energy_eV": 0.71}, "agreement": {"on_the_sign": "they agree", "spread_eV": 0.43, "spread_as_percent_of_the_mean_size": 45}}, "explaining_quantities": {"about": "These are for the first supercell, and the charges that came out stable, except those whose energy is only an estimate. Each functional relaxes from the last one's structure, and stops once it's predicted to gain under 8 meV more (16 in r²SCAN, after its first step), so distances may be a few hundredths of an Å off its own minimum, or still the last one's. One k-point can split bonds that should be equal, by as much as 6% for a soft centre in a narrow gap, and so a splitting of that size doesn't show a real distortion. A guest's move off its site may be false too. Orbitals are Kohn–Sham ones at the supercell's one k-point, which misses the band edges, and count from that functional's own valence-band top with no correction for the cell's charge, so they aren't transition levels. The nearest atoms needn't all be bonded.", "host_band_edges_on_r²SCAN's_structure_with_the_mean_potentials_aligned": {"r²SCAN": {"valence_band_top_eV": 0.0, "conduction_band_bottom_eV": 3.81}, "HSE06": {"valence_band_top_eV": -0.63, "conduction_band_bottom_eV": 3.9}}, "host_static_permittivity_in_r²SCAN_principal_values": [8.3, 8.3, 9.5], "r²SCAN": {"moments_and_shares": "within VASP's atomic spheres", "nearest_atoms_of_the_replaced_atom_Å": {"N": [2.08, 2.08, 2.09, 2.11]}, "by_charge": {"+3": {"is_settled": false, "nearest_atoms_Å": {"N": [1.77, 1.94, 1.97, 2.14]}, "guest_off_its_site_Å": 1.03, "largest_move_of_a_host_atom_Å": 2.22, "the_cell's_moment_μB": 1, "moment_on_the_guest_μB": -0.01, "highest_filled_orbital": {"eV": 0.75, "percent_on_the_guest": 1}, "lowest_empty_orbital": {"eV": 1.6, "percent_on_the_guest": 0}}, "-1": {"is_settled": false, "nearest_atoms_Å": {"N": [1.93, 1.93, 1.95, 2.31]}, "guest_off_its_site_Å": 0.2, "largest_move_of_a_host_atom_Å": 0.1, "percent_of_the_trapped_carrier_on_the_guest": 2}, "-2": {"is_settled": false, "nearest_atoms_Å": {"N": [1.99, 1.99, 2.01, 2.04]}, "guest_off_its_site_Å": 0.02, "largest_move_of_a_host_atom_Å": 0.09, "the_cell's_moment_μB": 0, "highest_filled_orbital": {"eV": 0.69, "percent_on_the_guest": 4}, "lowest_empty_orbital": {"eV": 4.95, "percent_on_the_guest": 0}}}}, "HSE06": {"moments_and_shares": "Hirshfeld's and Voronoi's, in our DFT code", "nearest_atoms_of_the_replaced_atom_Å": {"N": [2.08, 2.08, 2.08, 2.11]}, "by_charge": {"+4": {"nearest_atoms_Å": {"N": [1.81, 1.92, 1.92, 2.12]}, "guest_off_its_site_Å": 1.06, "largest_move_of_a_host_atom_Å": 2.28, "the_cell's_moment_μB": 0, "highest_filled_orbital": {"eV": 0.07, "percent_on_the_guest": 3}, "lowest_empty_orbital": {"eV": 2.58, "percent_on_the_guest": 4}}, "+1": {"nearest_atoms_Å": {"N": [1.9, 2.05, 2.11, 2.2]}, "guest_off_its_site_Å": 0.09, "largest_move_of_a_host_atom_Å": 0.14, "the_cell's_moment_μB": 3, "moment_on_the_guest_μB": 0.08, "highest_filled_orbital": {"eV": -0.07, "percent_on_the_guest": 6}, "lowest_empty_orbital": {"eV": 1.24, "percent_on_the_guest": 8}}, "0": {"nearest_atoms_Å": {"N": [1.87, 1.88, 2.21, 2.27]}, "guest_off_its_site_Å": 0.2, "largest_move_of_a_host_atom_Å": 0.11, "the_cell's_moment_μB": 2, "moment_on_the_guest_μB": 0.04, "highest_filled_orbital": {"eV": 0.24, "percent_on_the_guest": 6}, "lowest_empty_orbital": {"eV": 1.62, "percent_on_the_guest": 7}}, "-1": {"nearest_atoms_Å": {"N": [1.93, 1.93, 1.94, 2.33]}, "guest_off_its_site_Å": 0.2, "largest_move_of_a_host_atom_Å": 0.09, "the_cell's_moment_μB": 1, "moment_on_the_guest_μB": 0.02, "highest_filled_orbital": {"eV": 0.43, "percent_on_the_guest": 5}, "lowest_empty_orbital": {"eV": 2.0, "percent_on_the_guest": 5}}, "-2": {"nearest_atoms_Å": {"N": [1.99, 1.99, 2.02, 2.05]}, "guest_off_its_site_Å": 0.02, "largest_move_of_a_host_atom_Å": 0.09, "the_cell's_moment_μB": 0, "highest_filled_orbital": {"eV": 0.59, "percent_on_the_guest": 5}, "lowest_empty_orbital": {"eV": 5.72, "percent_on_the_guest": 0}}}}, "DD-RSH-CAM": {"moments_and_shares": "Hirshfeld's and Voronoi's, in our DFT code", "nearest_atoms_of_the_replaced_atom_Å": {"N": [2.08, 2.08, 2.08, 2.11]}, "by_charge": {"+4": {"nearest_atoms_Å": {"N": [1.85, 1.91, 1.91, 2.13]}, "guest_off_its_site_Å": 1.05, "largest_move_of_a_host_atom_Å": 2.32, "the_cell's_moment_μB": 0, "highest_filled_orbital": {"eV": 0.17, "percent_on_the_guest": 4}, "lowest_empty_orbital": {"eV": 3.61, "percent_on_the_guest": 5}}, "+1": {"nearest_atoms_Å": {"N": [1.88, 2.05, 2.13, 2.24]}, "guest_off_its_site_Å": 0.12, "largest_move_of_a_host_atom_Å": 0.15, "the_cell's_moment_μB": 3, "moment_on_the_guest_μB": 0.08, "highest_filled_orbital": {"eV": -0.05, "percent_on_the_guest": 5}, "lowest_empty_orbital": {"eV": 2.33, "percent_on_the_guest": 10}}, "0": {"nearest_atoms_Å": {"N": [1.86, 1.87, 2.23, 2.3]}, "guest_off_its_site_Å": 0.22, "largest_move_of_a_host_atom_Å": 0.1, "the_cell's_moment_μB": 2, "moment_on_the_guest_μB": 0.04, "highest_filled_orbital": {"eV": 0.22, "percent_on_the_guest": 6}, "lowest_empty_orbital": {"eV": 2.8, "percent_on_the_guest": 8}}, "-1": {"nearest_atoms_Å": {"N": [1.93, 1.93, 1.95, 2.35]}, "guest_off_its_site_Å": 0.21, "largest_move_of_a_host_atom_Å": 0.09, "the_cell's_moment_μB": 1, "moment_on_the_guest_μB": 0.02, "highest_filled_orbital": {"eV": 0.44, "percent_on_the_guest": 5}, "lowest_empty_orbital": {"eV": 3.3, "percent_on_the_guest": 5}}, "-2": {"nearest_atoms_Å": {"N": [1.99, 1.99, 2.02, 2.05]}, "guest_off_its_site_Å": 0.02, "largest_move_of_a_host_atom_Å": 0.09, "the_cell's_moment_μB": 0, "highest_filled_orbital": {"eV": 0.6, "percent_on_the_guest": 5}, "lowest_empty_orbital": {"eV": 6.5, "percent_on_the_guest": 0}}}}}, "structure": {"host": {"relaxed_in": "r²SCAN", "relaxed_by": "our DFT code", "cell": {"a": 10.17, "b": 6.315, "c": 7.464, "beta": 132.77}, "sites": [["In", "2a", 0, 0, 0], ["Al", "2a", 0.0872, 0, 0.6678], ["Al", "2a", 0.5008, 0, 0.0076], ["Al", "2a", 0.5767, 0, 0.6676], ["Al", "4b", 0.2497, 0.2528, 0.5039], ["Al", "4b", 0.3373, 0.2498, 0.1753], ["N", "2a", 0.2086, 0, 0.0022], ["N", "2a", 0.277, 0, 0.6695], ["N", "2a", 0.6919, 0, 0.0059], ["N", "2a", 0.7506, 0, 0.6437], ["N", "4b", 0.0273, 0.2674, 0.1858], ["N", "4b", 0.439, 0.2528, 0.5054]], "starting_structure": "an ordered model of a disordered alloy, made by putting other elements into a structure from the Materials Project or the Crystallography Open Database and relaxing it with the learned potential PET-OMat"}, "defect_in_r²SCAN": {"supercell_vectors_Å": [[-5.07, 6.315, 5.478], [5.07, 6.315, -5.478], [-5.1, 6.315, -5.481]], "the_16_nearest_atoms_from_the_guest_by_charge_Å": {"+3, not settled": [["N", 1.75, 0.1, -0.23], ["N", 0.36, -1.61, 1.03], ["N", 0.4, 1.65, 1.0], ["N", -2.14, 0.03, 0.1], ["Al", -1.51, -1.59, 1.05], ["Al", -1.5, 1.63, 1.04], ["Al", -2.3, 0.03, -1.76], ["N", 3.0, 0.06, -0.01], ["Al", 1.0, -3.07, 0.1], ["Al", 1.0, -1.5, 2.76], ["Al", 1.02, 3.14, 0.09], ["Al", 1.01, 1.55, 2.77], ["Al", 1.17, -1.81, -2.76], ["Al", 1.17, 1.87, -2.75], ["N", 0.43, -3.13, -1.75], ["N", 0.43, 3.2, -1.75]], "-1, not settled": [["N", -0.41, 1.62, 0.96], ["N", -0.41, -1.62, 0.97], ["N", -0.49, 0.0, -1.89], ["N", 2.31, 0.0, 0.01], ["Al", -2.27, -1.55, 0.93], ["Al", -2.27, 1.55, 0.93], ["Al", -2.35, 0.0, -1.8], ["N", -2.99, 0.0, 0.02], ["Al", 0.15, 1.53, -2.67], ["Al", 0.15, -1.53, -2.67], ["Al", 0.16, -3.11, 0.03], ["Al", 0.16, 3.1, 0.03], ["Al", 0.17, 1.57, 2.7], ["Al", 0.17, -1.57, 2.7], ["Al", 2.66, 1.6, 0.96], ["Al", 2.66, -1.6, 0.96]], "-2, not settled": [["N", -0.62, 1.62, 0.96], ["N", -0.62, -1.62, 0.96], ["N", -0.7, 0.0, -1.89], ["N", 2.04, 0.0, -0.01], ["Al", -2.46, 1.54, 0.91], ["Al", -2.46, -1.54, 0.92], ["Al", 2.47, 1.53, 0.91], ["Al", 2.47, -1.53, 0.91], ["Al", -0.03, 1.52, -2.67], ["Al", -0.04, -1.52, -2.67], ["Al", 2.51, 0.0, -1.79], ["Al", -0.03, 3.09, 0.03], ["Al", -0.03, -3.09, 0.03], ["Al", -0.02, -1.57, 2.69], ["Al", -0.02, 1.57, 2.69], ["Al", -2.54, 0.0, -1.8]]}}}, "notes": {"on all the methods": ["Charges from +4 to −2 were calculated, in a supercell of 64 atoms whose images lie 9.8 Å apart. There, at one mean-value k-point, away from Γ, VASP relaxed 114 defect structures with PBEsol, and then, with r²SCAN, the best at each charge that the defect held. A relaxation stops, often at its first step in the second functional, once it is predicted to gain under 4 meV more in the first or 8 meV in the second (16 after its first step), and that gain is counted. One that runs out of steps may have up to 50 meV left. The size correction (after Kumagai and Oba) uses a static permittivity of 8.3 to 9.5 by axis. Of the structures in PBEsol, 60 began from random distortions, at charges of +4, +3, +2, +1, 0, −1 and −2, and 34 of these came to no usable end. Where PBEsol left other forms near the best there, the lowest few were relaxed in r²SCAN too. Last, six in PBEsol began from the best structure of a nearby charge. That stage found no clearly lower state that is counted. Since the first supercell's size can decide between close structures, one more of them, at a charge of +4, was relaxed in r²SCAN in a larger one too. So was one that came of relaxing a winner's structure at a nearby charge in the first supercell, at a charge of +3. For the charge +4 such a structure lies 0.19 eV (4% of HSE06's gap) below the earlier choice there, and 0.38 eV above it in the first supercell. It takes that one's place in both cells. For the charge +3 such a structure lies 0.88 eV (19% of HSE06's gap) below the earlier choice there, and 0.33 eV below it in the first supercell. It began from a structure that had won at +4, and takes the earlier one's place in both cells. A structure that was replaced didn't go on to the hybrids, in which it could be the lower.", "Only the nearest neighbours are listed, so longer bonds may be left out.", "Every value leaves out spin–orbit coupling, which in r²SCAN hardly changes the host's gap.", "The host was relaxed with its symmetry kept. On a coarser k-mesh that both codes took, VASP's gap with the supercell's PAW files differs from our DFT code's in HSE06 by −0.011 eV (−0.2%), and in DD-RSH-CAM by −0.041 eV (−0.8%). The conduction-band bottom is set by our DFT code's gap, so depths below it from VASP's cells would change by as much against VASP's own.", "DD-RSH-CAM's share of exact exchange comes from the electronic permittivity in r²SCAN, and wasn't made self-consistent. Fitted to the screening in the random-phase approximation on r²SCAN's bands, its inverse range is 1.43 Å⁻¹.", "The search can still miss a lower structure. In 91 settled defects of a random sample, twelve further random starting structures at each charge that they held lowered the least energy at some Fermi level by over 0.1 eV in 11, in r²SCAN's first supercell. The median of those falls was 0.4 eV (17% of the gap), and the largest 1.9 eV. Counting unstable charges too, 27 of 424 states fell by over 0.1 eV. This record's values include no such further random structures.", "To scale any error here, 0.1 eV is 2.2% of this crystal's gap in HSE06. The tests and other runs of ours that the methods' notes cite mostly used earlier builds of the programs."], "on r²SCAN": ["Aligned by the mean electrostatic potential, HSE06's valence-band top lies 0.63 eV below r²SCAN's, and its conduction-band bottom 0.09 eV above r²SCAN's, whose gap is 3.81 eV with the supercell's settings. Unless it is said below, a deep level stays put while those edges move, so its depth changes by that edge's shift.", "With r²SCAN, VASP also relaxed the states that are stable or nearly so in a larger supercell, of 128 atoms whose images lie 12.0 Å apart, and corrected them likewise. That changed their energies by −0.06 eV at +4, +0.03 eV at +3, +0.21 eV at +1, +0.04 eV at −1, +0.01 eV at −1 with the hole trapped and −0.04 eV at −2. The results include those changes, while the structures and the relaxation that follows a capture are the first cell's. Any other charge takes the change of the nearest one that was repeated without a trapped carrier, or of that one's earlier structure where the larger cell chose another. Counting from the valence-band top, and with the structures that the larger cell chose, the first cell alone gave (+3/+1) unsettled at 0.31 eV; (+1/−1) unsettled at 0.43 eV; (−1/−2) at 2.17 eV.", "At the level (−1/−2) the hole is localised on a single N (one with 3 Al and 1 Li neighbours). Its energy is taken from the orbital that it empties, in the distorted cell with that orbital filled, since r²SCAN would spread it out, and moves with the valence-band top from r²SCAN to HSE06.", "At a charge of −2, it has 4 N at 1.99 to 2.04 Å, where In had 4 N at 2.08 to 2.11 Å. At a charge of +3, with one unpaired electron and 64% of the atoms' spin on one N, it has 4 N at 1.77 to 2.14 Å, where In had 4 N at 2.08 to 2.11 Å (of which 1 N is now 3.00 Å away), and lies 1.0 Å off the site, and one N atom has moved 2.2 Å off its site, and two N have formed a bond of 1.27 Å. At a charge of −1 the defect has the localised hole. 66% of its orbital is on one N. The N's 3 bonds to Al, of 1.84 Å, lengthen by 0.06 Å, and its bond to Li, of 2.04 Å, lengthens by 0.27 Å.", "At a charge of +4 it or the atoms near it can rearrange, but the best such structure that was found misses being stable by 0.66 eV where it comes nearest: it has 5 N at 1.86 to 2.00 Å, where In had 4 N at 2.08 to 2.11 Å, and lies 1.2 Å off the site, and one N atom has moved 1.6 Å towards the defect's site, and two N have formed a bond of 1.19 Å.", "By these energies the crystal can't form from N₂ at 1000 K and 1 bar (−1.03 eV for N), so, of the growths that its competing phases allow, the one that needs the least of that gas is taken, whether or not it is the best. These energies put the crystal 45 meV per atom above its competing phases of other formulas, so it is taken as level with them, which narrows the chemical potentials' range or fixes them.", "At a charge of −1 the defect can capture an electron from the conduction-band bottom, which frees 2.41 eV. The atoms then move, by 1.0 amu^½ Å in mass-weighted distance, and give 0.74 eV to phonons, so the emission peaks at 1.67 eV. Of that relaxation, 0.21 eV is the correction for the cell's size, mostly for the ions' polarisation beyond it. The motion and its forces are only those within the cell. By the forces that set off that motion, the phonons' mean energy is 74 meV, and so the Huang–Rhys factor is 9.9. That makes the band 0.55 eV wide at half its height in the cold, and 0.58 eV at 300 K. The two states' parabolas cross 0.95 eV up, which is the classical barrier to capture without light. Any error in HSE06's gap passes into these energies. Stiff modes rule the phonons' mean energy, so the Huang–Rhys factor is a lower bound. In our tests of an earlier version of this method in GaN, emission peaks were 0.15 to 0.9 eV too low, or 4 to 26% of its gap.", "These further numbers aren't settled. States at a charge of +2 and 0 aren't counted, since this method can't put a further, loosely held hole on the same footing as the trapped first one. If they are counted, then by r²SCAN's own states, at +4, +3, +2, +1, 0, −1 and −2, without the trapped one, (+3/0) lies 0.12 eV above the valence-band top, the metastable (+3/+2) lies 0.39 eV above the valence-band top and (0/−1) lies 1.34 eV above the valence-band top.", "Whether a charge more positive than 0 is stable isn't known, since that turns on an energy that this method can't give.", "These numbers aren't settled, and are only for information. The charges that came out stable are +3, −1 and −2. With the Fermi level at the valence-band top, the formation energy came out at 3.63 eV at a charge of +4, 2.97 eV at +3, 3.77 eV at +1 and 4.23 eV or less at 0. A bound isn't a run's energy, but that of the next charge with a weakly bound carrier added. Counted from the valence-band top, the runs put the level (+3/−1) at 0.36 eV.", "With the Fermi level less than 1.26 eV below the conduction-band bottom its energy is below zero, so it would form until it had pushed the Fermi level back.", "The size correction reaches 1.7 eV in the first supercell, so the energy at a charge of −2 is less sure. HSE06 often makes so wide a gap too narrow, by a few tenths of an eV or, in the widest, by over 2 eV, so levels may lie further from one edge or both than is given, and one just inside the true gap may be missed. The edges' error also passes into the formation energies of charged states, and of those with a shallow or localised carrier.", "The chemical potentials rest on energies at 0 K in r²SCAN, by our DFT code, of the elements, the host and any competing phases, each relaxed within its symmetry and searched for lower magnetic states in small cells. Those phases were picked from lists of known and predicted crystals by earlier calculations and learned potentials' estimates, so one may have been missed. Unmeasured cells that seem to be only the host with a little of the guest weren't counted.", "The potentials depend on a compound of which our lists have no measured structure. If it isn't really so stable, the defect would usually cost less."], "on HSE06": ["Our DFT code then relaxed the perfect cell and twelve of the defect's structures in HSE06, on the same lattice. The perfect cell's atoms moved by up to 0.01 Å, which gained 0.01 eV, and the defect's structures were given the same moves beforehand. The valence-band top and the gap of 4.54 eV are HSE06's by our DFT code for the crystal's own cell, whose atoms were relaxed likewise, but on a k-mesh and with its symmetry kept. That widened the gap by 0.01 eV.", "At each structure's end our DFT code searched for a lower electronic state, with the net spin free. The atoms were held in that search, so it can miss a state that is lower only once they have moved. For the states that count it found none more than 0.03 eV lower.", "At a charge of +4 the defect was also relaxed from the structure and spin that it first had in DD-RSH-CAM, which gave the state that counts, whose gain on relaxing is from there. At a charge of +3 the defect was also relaxed from the structure and spin that it first had in DD-RSH-CAM, which gave no clearly lower state that it holds tightly. At a charge of 0 the defect was also relaxed from this hybrid's state at a charge of −1, with a further hole put on another N nearby, which gave the state that counts, whose gain on relaxing is from there. It takes the larger supercell's change at −1, whatever is said of its own charge. At a charge of +1 the defect was also relaxed from this hybrid's state at a charge of 0, with a further hole put on another N nearby, which gave the state that counts, whose gain on relaxing is from there. It takes the larger supercell's change at 0, whatever is said of its own charge.", "With r²SCAN, VASP also relaxed the states that are stable or nearly so in a larger supercell, of 128 atoms whose images lie 12.0 Å apart, and corrected them likewise. That changed their energies by −0.06 eV at +4, +0.03 eV at +3, +0.21 eV at +1, +0.01 eV at −1 and −0.04 eV at −2. HSE06 wasn't run in that cell, and its energies at those charges are given the same changes. Any other charge takes the change of the nearest one that was repeated without a trapped carrier, or of that one's earlier structure where the larger cell chose another. Where its own hole is spread and not trapped, that state takes the change of the one without it.", "As the Fermi level rises through the gap, the defect's charge goes from +4 to +1, then 0, then −1, then −2. (+4/+1) lies 0.07 eV above the valence-band top and 4.47 eV below the conduction-band bottom. It takes more than one electron at once (negative U), and there the charge +3 lies 0.09 eV higher and +2 lies 0.25 eV higher. (+1/0) lies 0.52 eV above the valence-band top and 4.02 eV below the conduction-band bottom. (0/−1) lies 1.12 eV above the valence-band top and 3.42 eV below the conduction-band bottom. (−1/−2) lies 1.78 eV above the valence-band top and 2.76 eV below the conduction-band bottom.", "Counting from the valence-band top, the study from r²SCAN's energies, in HSE06's gap of 4.53 eV on r²SCAN's structure, has (+3/−1) unsettled at 0.37 eV; (−1/−2) at 2.12 eV. That study's energy at a charge of −1 isn't plain r²SCAN's, whose self-interaction tends to spread a carrier. The trapped hole's energy is taken from its orbital, as calculated in the same structure without that carrier. Not all of that study's levels are settled.", "At a charge of −2, it has 4 N at 1.99 to 2.05 Å, where In had 4 N at 2.07 to 2.10 Å. At a charge of −1, with one unpaired electron and 65% of the atoms' spin on one N, it has 4 N at 1.93 to 2.33 Å, where In had 4 N at 2.07 to 2.10 Å. At a charge of 0, with two unpaired electrons and 67% of the atoms' spin on two N, it has 4 N at 1.87 to 2.27 Å, where In had 4 N at 2.07 to 2.10 Å. At a charge of +1, with three unpaired electrons and 65% of the atoms' spin on three N, it has 4 N at 1.90 to 2.20 Å, where In had 4 N at 2.07 to 2.10 Å. At a charge of +4, it has 4 N at 1.81 to 2.12 Å, where In had 4 N at 2.07 to 2.10 Å (of which 1 N is now 2.90 Å away), and lies 1.1 Å off the site, and one N atom has moved 2.3 Å off its site, and two N have formed a bond of 1.14 Å.", "At a charge of +2 it can rearrange, but the best such structure that was found misses being stable by 0.25 eV where it comes nearest: it has 4 N at 1.84 to 2.13 Å, where In had 4 N at 2.07 to 2.10 Å, and lies 0.3 Å off the site, and 2 N atoms have moved 1.2 Å off their sites, and two N have formed a bond of 1.27 Å.", "The defect's own relaxation in HSE06 gained 0.05 eV at +4, 0.10 eV at +3, 0.04 eV at +2, 0.48 eV at +1, 0.32 eV at 0, 0.01 eV at −1 and 0.01 eV at −2. With self-interaction taken out, the study in r²SCAN traps a hole 2.12 eV from the valence-band top, at a charge of −1. Methods can differ by half an eV or more on such a carrier, even on one structure.", "At a charge of −1 the defect can capture an electron from the conduction-band bottom, which frees 2.76 eV. The atoms then move, by 1.1 amu^½ Å in mass-weighted distance, and give 0.82 eV to phonons, so the emission peaks at 1.94 eV. Of that relaxation, 0.20 eV is the correction for the cell's size, mostly for the ions' polarisation beyond it. The motion and its forces are only those within the cell. By the forces that set off that motion, the phonons' mean energy is 73 meV, and so the Huang–Rhys factor is 11. That makes the band 0.58 eV wide at half its height in the cold, and 0.61 eV at 300 K. The two states' parabolas cross 1.1 eV up, which is the classical barrier to capture without light. Any error in HSE06's gap passes into these energies. Stiff modes rule the phonons' mean energy, so the Huang–Rhys factor is a lower bound. This hybrid's light, as it's calculated here, wasn't checked against measurement.", "That near the valence-band top, and at so high a charge, (+4/+1) may not lie in the gap at all, given the error of the correction for the cell's size.", "HSE06 often makes so wide a gap too narrow, by a few tenths of an eV or, in the widest, by over 2 eV, so levels may lie further from one edge or both than is given, and one just inside the true gap may be missed.", "The search can miss holes that are trapped on separate anions, and the hybrid was given a further start for them only where its notes say so, on one choice of atoms. So a state with several holes may lie lower than any here, by some tenths of an eV or more, which would move or add levels on the valence band's side.", "A further hole began with its spin parallel to the others. ", "This Li has no valence electron left to give once the defect's charge is −2, so at +4 the further holes are on the host's atoms."], "on DD-RSH-CAM": ["Our DFT code then relaxed the perfect cell and eleven of the defect's structures in DD-RSH-CAM, on the same lattice. The perfect cell's atoms moved by up to 0.01 Å, which gained 0.01 eV, and the defect's structures were given the same moves beforehand. The valence-band top and the gap of 5.22 eV are DD-RSH-CAM's by our DFT code for the crystal's own cell, whose atoms were relaxed likewise, but on a k-mesh and with its symmetry kept. That widened the gap by 0.01 eV. DD-RSH-CAM's share of exact exchange falls from 100% at short range to 22% at long range, which is the inverse of the crystal's electronic permittivity, and is half way between at 0.3 Å.", "At each structure's end our DFT code searched for a lower electronic state, with the net spin free. The atoms were held in that search, so it can miss a state that is lower only once they have moved. For the states that count it found none more than 0.03 eV lower.", "At a charge of +3 the defect was also relaxed from the structure and spin that it first had in HSE06, which gave no clearly lower state that it holds tightly. At a charge of 0 the defect was also relaxed from this hybrid's state at a charge of −1, with a further hole put on another N nearby, which gave the state that counts, whose gain on relaxing is from there. It takes the larger supercell's change at −1, whatever is said of its own charge. At a charge of +1 the defect was also relaxed from this hybrid's state at a charge of 0, with a further hole put on another N nearby, which gave the state that counts, whose gain on relaxing is from there. It takes the larger supercell's change at 0, whatever is said of its own charge.", "With r²SCAN, VASP also relaxed the states that are stable or nearly so in a larger supercell, of 128 atoms whose images lie 12.0 Å apart, and corrected them likewise. That changed their energies by −0.06 eV at +4, +0.03 eV at +3, +0.21 eV at +1, +0.01 eV at −1 and −0.04 eV at −2. DD-RSH-CAM wasn't run in that cell, and its energies at those charges are given the same changes. Any other charge takes the change of the nearest one that was repeated without a trapped carrier, or of that one's earlier structure where the larger cell chose another. Where its own hole is spread and not trapped, that state takes the change of the one without it.", "As the Fermi level rises through the gap, the defect's charge goes from +4 to +1, then 0, then −1, then −2. (+4/+1) lies 0.54 eV above the valence-band top and 4.68 eV below the conduction-band bottom. It takes more than one electron at once (negative U), and there the charge +3 lies 0.06 eV higher and +2 lies 0.36 eV higher. (+1/0) lies 1.10 eV above the valence-band top and 4.12 eV below the conduction-band bottom. (0/−1) lies 1.77 eV above the valence-band top and 3.45 eV below the conduction-band bottom. (−1/−2) lies 2.43 eV above the valence-band top and 2.79 eV below the conduction-band bottom.", "Counting from the valence-band top, the study from r²SCAN's energies, in HSE06's gap of 4.5 eV, has (+3/−1) unsettled at 0.37 eV; (−1/−2) at 2.12 eV. That puts (−1/−2) 2.41 eV below HSE06's conduction-band bottom. That study's energy at a charge of −1 isn't plain r²SCAN's, whose self-interaction tends to spread a carrier. The trapped hole's energy is taken from its orbital, as calculated in the same structure without that carrier. Not all of that study's levels are settled.", "At a charge of −2, it has 4 N at 1.99 to 2.05 Å, where In had 4 N at 2.07 to 2.11 Å. At a charge of −1, with one unpaired electron and 70% of the atoms' spin on one N, it has 4 N at 1.93 to 2.35 Å, where In had 4 N at 2.07 to 2.11 Å. At a charge of 0, with two unpaired electrons and 71% of the atoms' spin on two N, it has 4 N at 1.86 to 2.30 Å, where In had 4 N at 2.07 to 2.11 Å. At a charge of +1, with three unpaired electrons and 71% of the atoms' spin on three N, it has 4 N at 1.88 to 2.24 Å, where In had 4 N at 2.07 to 2.11 Å. At a charge of +4, it has 4 N at 1.85 to 2.13 Å, where In had 4 N at 2.07 to 2.11 Å (of which 1 N is now 2.91 Å away), and lies 1.1 Å off the site, and one N atom has moved 2.3 Å off its site, and two N have formed a bond of 1.12 Å.", "At a charge of +2 it can rearrange, but the best such structure that was found misses being stable by 0.36 eV where it comes nearest: it has 4 N at 1.84 to 2.15 Å, where In had 4 N at 2.07 to 2.11 Å, and lies 0.4 Å off the site, and 2 N atoms have moved 1.2 Å off their sites, and two N have formed a bond of 1.25 Å.", "The defect's own relaxation in DD-RSH-CAM gained 1.12 eV at +4, 0.22 eV at +3, 0.09 eV at +2, 0.43 eV at +1, 0.31 eV at 0, 0.02 eV at −1 and 0.01 eV at −2. With self-interaction taken out, the study in r²SCAN traps a hole 2.12 eV from the valence-band top, at a charge of −1. Methods can differ by half an eV or more on such a carrier, even on one structure.", "At a charge of −1 the defect can capture an electron from the conduction-band bottom, which frees 2.79 eV. The atoms then move, by 1.2 amu^½ Å in mass-weighted distance, and give 0.94 eV to phonons, so the emission peaks at 1.84 eV. Of that relaxation, 0.20 eV is the correction for the cell's size, mostly for the ions' polarisation beyond it. The motion and its forces are only those within the cell. By the forces that set off that motion, the phonons' mean energy is 74 meV, and so the Huang–Rhys factor is 13. That makes the band 0.62 eV wide at half its height in the cold, and 0.66 eV at 300 K. The two states' parabolas cross 0.90 eV up, which is the classical barrier to capture without light. Any error in DD-RSH-CAM's gap passes into these energies. Stiff modes rule the phonons' mean energy, so the Huang–Rhys factor is a lower bound. This hybrid's light, as it's calculated here, wasn't checked against measurement.", "The search can miss holes that are trapped on separate anions, and the hybrid was given a further start for them only where its notes say so, on one choice of atoms. So a state with several holes may lie lower than any here, by some tenths of an eV or more, which would move or add levels on the valence band's side.", "A further hole began with its spin parallel to the others. ", "This Li has no valence electron left to give once the defect's charge is −2, so at +4 the further holes are on the host's atoms."]}, "run_times": ["HSE06 single point, with a search for lower states, in our DFT code, 2 runs (64 atoms): 46 to 96 s each on 8 vCPUs (AMD EPYC).", "HSE06 relaxation, with a search for lower states, in our DFT code, 13 runs (64 atoms): 160 to 1,059 s each on 8 vCPUs (AMD EPYC, Intel Xeon).", "HSE06 band edges of the host in our DFT code (16 atoms): 20 s on 16 vCPUs (AMD EPYC).", "HSE06 relaxation of the host's own cell in our DFT code (16 atoms): 82 s on 8 vCPUs (Intel Xeon).", "HSE06 band edges of the host in our DFT code (16 atoms): 69 s on 8 vCPUs (Intel Xeon).", "DD-RSH-CAM single point, with a search for lower states, in our DFT code, 2 runs (64 atoms): 103 to 427 s each on 8 vCPUs (Intel Xeon).", "DD-RSH-CAM relaxation, with a search for lower states, in our DFT code, 12 runs (64 atoms): 232 to 2,143 s each on 8 vCPUs (AMD EPYC, Intel Xeon).", "DD-RSH-CAM band edges of the host in our DFT code (16 atoms): 29 s on 16 vCPUs (AMD EPYC).", "DD-RSH-CAM relaxation of the host's own cell in our DFT code (16 atoms): 123 s on 8 vCPUs (Intel Xeon).", "DD-RSH-CAM band edges of the host in our DFT code (16 atoms): 55 s on 8 vCPUs (Intel Xeon).", "HSE06 single point of a reference in our DFT code, 2 runs (1 atoms): 15 to 24 s each on 8 vCPUs (AMD EPYC, Intel Xeon).", "r²SCAN single point, with a search for lower states, in our DFT code, 4 runs (64 atoms): 27 to 61 s each on 8 vCPUs (AMD EPYC, Intel Xeon).", "r²SCAN single point of a reference in our DFT code, 2 runs (1 atoms): 5 to 6 s each on 8 vCPUs (AMD EPYC, Intel Xeon)."]}